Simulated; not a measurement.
{"series": "Ga on the Al site of amorphous Al₂O₃ in a stack of amorphous Al₂O₃ on amorphous InGaZn₄O₇, by its depth at interface 1, amorphous InGaZn₄O₇ under amorphous Al₂O₃", "what_changes": "its depth, and with it the local bonds and strain, and the potential of any built-in field, which in a glass is an accident of this small cell", "about": "These values are gathered from the members' own records, and the series may have further members that aren't given here. A pair of members is compared in the methods that have both. The methods disagree on it if two put it in opposite orders, each by more than any stated margin, and it's otherwise too close to tell if one is within that margin. Signs are counted likewise. A percentage is null where the mean size is within the margin. Agreement between methods doesn't show that they're right.", "quantities": [{"quantity": "the formation energy of charge 0, in eV, with atoms exchanged with their elements", "methods_and_checks": ["Plane-wave PAW DFT, with waves that fade out about a cutoff of 510 eV and end at 561, the one k-point (¼, ¼, ¼) and 0.01 eV of Gaussian smearing. The meta-GGA r²SCAN and the screened hybrid HSE06 each relaxed all the atoms, at a fixed lattice. Each cell is a periodic stack of 200 to 350 atoms or so, and a charge's images are corrected for in a model of layered dielectrics. Each charge has the lowest form that a search found near that site with the charge kept at the defect. Where a level lies outside the stack's gap, one of its charges is only metastable, and may lie several eV over a form that gives its carrier to the bands. A layer's band edges are calculated apart, in the same functional on a k-mesh, and lined up by the potential at its inner atoms. They are the bulk material's, and lack a thin layer's confinement, though a monolayer's are those of the lone sheet. A crystal's have r²SCAN's shift from spin–orbit coupling, which nothing else has, and a glass's lie in the tails of its bands. Against 10 measured levels of dangling bonds at Si and SiC under SiO₂, HSE06 was 0.58 eV off on average (28% of the gap). That failed our check, as it did no better between like cases than predicting no change. On Si its +1/0 levels were on average 0.31 eV too low (28%), and its 0/−1 levels 0.13 eV too high (12%). On SiC those of a C adatom over a second-layer C, which may not be the measured centre, were 2.01 eV too high (62%). Against 46 measured levels of main-group defects in bulk crystals, placed in the middle of such stacks' channels, HSE06 gave a value for 43, and was 0.13 eV off on average (7% of the gap). That missed our marks, but beat predicting no change between like cases. Against 24 measured levels of transition metals placed likewise, HSE06 was 0.18 eV off on average (13% of the gap). That passed our check. Against 9 measured levels in insulators, which are less surely assigned, HSE06 gave a value for 7, and was 0.54 eV off on average (8% of the insulator's calculated gap), mostly too low. That missed our marks, but beat predicting no change between like cases. Against 36 measured valence offsets at insulators, HSE06 was 0.73 eV off on average (36% of their size), mostly too low. That missed our marks, but beat predicting no change between like cases. HSE06's isotropic hyperfine couplings were a median of 22% from 9 measured ones. That missed our marks, but beat predicting no change between like cases."], "members": [{"member": "0.1 Å into the amorphous InGaZn₄O₇ from interface 1, amorphous InGaZn₄O₇ under amorphous Al₂O₃ (at Al146, which was bonded to five O)", "HSE06": 2.76, "HISS": 2.91, "r²SCAN": 2.83}, {"member": "0.9 Å into the amorphous Al₂O₃ from interface 1, amorphous InGaZn₄O₇ under amorphous Al₂O₃ (at Al163, which was bonded to four O)", "HSE06": 2.85, "HISS": 2.99, "r²SCAN": 2.94}, {"member": "2.0 Å into the amorphous Al₂O₃ from interface 1, amorphous InGaZn₄O₇ under amorphous Al₂O₃ (at Al192, which was bonded to four O)", "HSE06": 2.88, "HISS": 3.05, "r²SCAN": 2.94}, {"member": "5.2 Å into the amorphous Al₂O₃ from interface 1, amorphous InGaZn₄O₇ under amorphous Al₂O₃ (at Al160, which was bonded to four O)", "HSE06": 2.91, "HISS": 3.06, "r²SCAN": 2.99}], "agreement": {"margin": 0.05, "all methods": {"on_each_member's_sign": {"agree": 4, "disagree": 0}, "on_each_pair's_order": {"agree": 3, "disagree": 0, "too_close_to_tell": 3}}, "HISS against HSE06": {"on_each_member's_sign": {"agree": 4, "disagree": 0}, "on_each_pair's_order": {"agree": 4, "disagree": 0, "too_close_to_tell": 2}, "mean_difference": 0.153, "mean_absolute_difference_as_percent_of_the_mean_size": 5.4, "mean_absolute_difference_in_changes_between_members_as_percent_of_their_mean_size": 18.7}, "r²SCAN against HSE06": {"on_each_member's_sign": {"agree": 4, "disagree": 0}, "on_each_pair's_order": {"agree": 3, "disagree": 0, "too_close_to_tell": 3}, "mean_difference": 0.075, "mean_absolute_difference_as_percent_of_the_mean_size": 2.6, "mean_absolute_difference_in_changes_between_members_as_percent_of_their_mean_size": 20.8}}}]}